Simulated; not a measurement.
{"molecule": "Ir(CNMe)", "what": "The cross section and rate for the ionisation of (methyl isocyanide)iridium by electrons, with its polarisability, in the gas", "formula": "C2H3IrN", "ligands": {"CNMe": "methyl isocyanide"}, "about": "Each species is calculated as one molecule in vacuum, in its lowest form found. Molecules are chosen to fill series, and some have never been made.", "series": ["The ions of M(CNMe), in the gas", "The ions of IrL (L neutral), in the gas"], "method": {"structure": "The lowest form found of the neutral, a doublet, from starts that the learned potential OrbMol-v2 proposed. It was relaxed in ωB97X-D3(BJ), in PySCF.", "cross_section": "The binary-encounter-Bethe (BEB) model of Kim and Rudd (Phys. Rev. A 50, 3954), a formula with no fitted constant, on the binding and kinetic energies of Hartree–Fock orbitals from PySCF 2.15.1. Those are in def2-TZVP. The level with the largest share (90%) of the orbital that ωB97X-D3(BJ)'s ion lacks is moved to ωB97M-V's vertical ionisation energy, as is any that lies above that, and the others keep Hartree–Fock's energies, which are often too deep. The rates depend strongly on those levels, so they're rougher than the peak. It's the total over all the ions that a collision gives, but leaves out excitation followed by autoionisation. Orbitals of like energies are listed together. Atoms beyond Ne have that basis uncontracted, and SBKJC core potentials, after Huo and Kim (Chem. Phys. Lett. 319, 576). Ionisation from those cores is left out.", "on_G₀W₀'s_levels": "The same sum, on ωB97X-D3(BJ)'s orbitals in that basis, with their binding energies from PySCF's G₀W₀ (density-fitted, by analytic continuation), and with no level moved. Each estimates a band of the photoelectron spectrum, without spin–orbit coupling, though beyond about 20 eV a real band often breaks up into satellites. Levels that DFT puts deeper than 40 eV only keep DFT's energies, and are marked so. A level's make-up is Löwdin's, in the free atoms' orbitals. Each spin has levels of its own, which only roughly stand for the ion's multiplets.", "dipole_and_polarisability": "ωB97M-V without its VV10 term, in PySCF, with all electrons in x2c-TZVPPall and diffuse functions. The polarisability is the electronic part alone, from the dipole in small static fields."}, "checks_against_measurements": ["On 1 measured peak cross section of a transition metal's compound, BEB on Hartree–Fock's levels is off by 0.30 Å² (2.0%), but that is too few to judge. BEB on G₀W₀'s levels is off by 9.7%.", "The rates, and the cross sections away from the peak, aren't checked.", "On 23 measured first photoelectron bands of transition metals' compounds (mostly closed shells), G₀W₀ is off by a mean of 0.25 eV (2.6%) and at most 0.7 eV, which passes the limit of 5% that was set beforehand. Their deeper levels aren't checked.", "On 16 measured polarisabilities (of hydrides, halides, three metallocenes and OsO4), ωB97M-V is off by a mean of 0.31 Å³ (3.6%), which passes the limit of 6% that was set beforehand, as do its trends. It had no case like this one, so this counts as unchecked."], "vertical_ionisation_energy_eV": {"ωB97M-V": 7.25, "PBE0-D3(BJ)": 7.31, "r²SCAN-D4": 7.44, "B2GP-PLYP-D3(BJ)": 7.49, "CCSD(T)": 7.48}, "Hartree–Fock_orbitals_[binding_eV,kinetic_eV,electrons]": [[6.2, 19.6, 1, "moved to the ionisation energy"], [8.7, 37.8, 1], [9.2, 55.0, 3], [10.0, 56.5, 3], [11.0, 59.3, 1], [13.9, 37.5, 4], [17.4, 47.9, 2], [17.6, 29.0, 4], [20.5, 43.9, 2], [28.1, 43.7, 2], [34.8, 57.9, 2], [63.0, 60.4, 2], [64.5, 59.5, 1], [66.3, 59.7, 3], [112.2, 45.6, 2], [307.8, 436.0, 4], [424.5, 601.7, 2]], "BEB_cross_section_Å²": {"8 eV": 0.144, "10 eV": 0.768, "12 eV": 1.91, "15 eV": 3.57, "20 eV": 6.17, "30 eV": 9.82, "50 eV": 12.6, "70 eV": 13.1, "100 eV": 12.7, "200 eV": 10.1, "500 eV": 5.98, "1000 eV": 3.64}, "its_peak": {"eV": 71, "Å²": 13.1}, "BEB_rate_coefficient_for_Maxwellian_electrons_m³_per_s": {"kT = 2 eV": {"value": 9.9e-16, "with_the_methods'_highest_and_lowest_ionisation_energies": [9.1e-16, 9.9e-16]}, "kT = 3 eV": {"value": 5.5e-15, "with_the_methods'_highest_and_lowest_ionisation_energies": [5.2e-15, 5.5e-15]}, "kT = 5 eV": {"value": 2.6e-14, "with_the_methods'_highest_and_lowest_ionisation_energies": [2.5e-14, 2.6e-14]}, "kT = 10 eV": {"value": 1.1e-13, "with_the_methods'_highest_and_lowest_ionisation_energies": [1.1e-13, 1.1e-13]}}, "on_G₀W₀'s_levels": {"G₀W₀_levels_[binding_eV,kinetic_eV,electrons,make-up]": [[7.0, 31.2, 1, "54% Ir 6s, 42% Ir 5d"], [7.5, 56.0, 1, "100% Ir 5d"], [7.8, 33.4, 1, "51% Ir 6s, 44% Ir 5d"], [8.0, 55.0, 3, "85% Ir 5d"], [8.5, 55.8, 3, "85% Ir 5d"], [12.7, 37.9, 4, "45% C 2p, 30% N 2p"], [15.2, 48.3, 2, "40% C 2p, 24% Ir 5d"], [16.2, 29.6, 4, "51% C 2p, 23% H 1s"], [18.4, 44.2, 2, "31% C 2p, 20% N 2p"], [24.7, 45.4, 2, "41% C 2s, 36% N 2p"], [29.4, 58.4, 2, "49% N 2s, 26% C 2s"], [57.4, 60.5, 3, "99% Ir 5p", "DFT's"], [58.3, 60.3, 3, "99% Ir 5p", "DFT's"], [101.0, 46.7, 2, "98% Ir 5s", "DFT's"], [281.4, 435.5, 4, "99% C 1s", "DFT's"], [392.9, 601.1, 2, "99% N 1s", "DFT's"]], "BEB_cross_section_Å²": {"8 eV": 0.228, "10 eV": 1.74, "12 eV": 3.25, "15 eV": 5.39, "20 eV": 8.64, "30 eV": 12.8, "50 eV": 15.7, "70 eV": 16.1, "100 eV": 15.4, "200 eV": 12.0, "500 eV": 7.04, "1000 eV": 4.26}, "its_peak": {"eV": 66, "Å²": 16.1}, "BEB_rate_coefficient_for_Maxwellian_electrons_m³_per_s": {"kT = 2 eV": 1.8e-15, "kT = 3 eV": 8.9e-15, "kT = 5 eV": 3.9e-14, "kT = 10 eV": 1.5e-13}, "agreement": "Its first level, at 7.01 eV, is 4% below ωB97M-V's vertical ionisation energy without its spin–orbit shift. Its peak is 23% above that on Hartree–Fock's levels, and its rate at kT = 3 eV is 63% above theirs."}, "in_ωB97M-V": {"dipole_moment_D": 2.23, "mean_polarisability_Å³": 12.7}, "atoms_in_ωB97X-D3(BJ)_Å": "Ir 0.000 0.000 0.000; C 0.552 -0.607 1.608; N 0.910 -1.000 2.651; C 1.349 -1.489 3.906; H 0.513 -1.519 4.607; H 2.127 -0.836 4.308; H 1.754 -2.496 3.792", "run_times": ["ωB97X-D3(BJ) relaxations of a neutral species, with its vibrations, and its single points in four functionals and with spin–orbit coupling, and its ions at that structure, its Hartree–Fock orbitals and its dipole in small fields, in PySCF (7 atoms): 914 s on 4 vCPUs (Intel Xeon).", "ωB97X-D3(BJ) single points of a neutral and its cation, with the neutral's Hartree–Fock orbitals and G0W0 levels, in PySCF (7 atoms): 36 s on 4 vCPUs (AMD EPYC)."]}